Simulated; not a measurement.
{"step": "cyclo[CCCCCH(O)CH]* → CCHCH(O)CCC*", "face": "Mo(110)", "about": "Part of a network of reactions for the thermal atomic layer deposition of Mo on itself. The slab was cut from the crystal at rev-vdW-DF2's lattice (a = 3.149 Å), and is 6.7 Å thick, with its lowest 50% of atoms held. In rev-vdW-DF2's tests of this slab with Cl, CO and an adatom, a finer k-mesh than the energies' moved an energy of adsorption by up to 0.03 eV (1.5%), a wider cell (where the site was the same) by 0.02 eV (0.8%), and more held layers by 0.02 eV (0.9%), where the percentages are of those energies' mean size. ", "method": "Plane-wave PAW DFT in our DFT code. rev-vdW-DF2 made the structures and vibrations, from starts that learned potentials proposed, and r²SCAN+rVV10, optB88-vdW and RPBE are single points on those structures. optB88-vdW is close kin to rev-vdW-DF2, so their agreement shows little, and RPBE has no dispersion, so it binds large fragments too weakly. A star marks what is adsorbed. Each fragment is alone in its cell on a clean face, where a film that grows is crowded and rough. Energies are electronic, with no zero-point energy unless they say so. The slab is Mo64, with its lowest 32 atoms held, in a cell of 1.12 nm² by 22.5 Å, with a dipole correction. Its k-mesh is 2×2 shifted for structures and 3×3 for energies, which are extrapolated from a Gaussian smearing of 0.2 eV. Each energy had a search for lower electronic states. rev-vdW-DF2's also tested for a magnet, and the other methods have spin only where it found one. Wavenumbers are with the slab held still, so by the reduced mass the stretch of a bond to one of its atoms is too low, by up to about half where that atom is much the lighter. Reactants and products are each at their lowest found, and apart, from runs that aren't among those timed here. Atoms count as bonded within 1.22 times the sum of their covalent radii plus 0.1 Å, and hollows of different stacking aren't told apart.", "search": "The learned potential PET-MAD began 18 scans and 40 guesses with the bonds half made, and refined the lowest, which it also tried at 24 other places. Another learned potential climbed from 32 copies of the lowest tops. DFT tried 1 of the lowest paths, and a lower one may exist. Moves between sites and conformers are taken to be faster than the step. One calculator jumped between all these structures, which is the likely cause of any warning on its trajectory's energy.", "known_errors": ["Against 15 barriers of small molecules on Ru, Rh, Ir and NiAl, derived from measurements (three are those of functionals that match molecular beams, one of them RPBE), the mean absolute error was 0.41 eV (46% of the mean size) in rev-vdW-DF2, 0.50 (55%) in r²SCAN+rVV10, 0.35 (39%) in optB88-vdW and 0.16 (18%) in RPBE. On average rev-vdW-DF2 put the 7 from the gas 0.56 eV (77%) too low, the 5 splittings on the surface 0.29 eV (31%) too low and the 3 recombinations 0.28 eV (22%) too high. In rev-vdW-DF2, 29 differences between them of over 0.2 eV (0.87 on average) were 58% off, and 86% had the right sign. So rev-vdW-DF2 missed our pass mark (0.2 eV and 25%, with differences under 50% off and 85% right in sign). RPBE met it. Trends between faces are barely tested. No measured case had a halogen, a precursor or a large ligand, or was on Mo or a silicide.", "A random 162 steps were searched again on PET-MAD alone, about three times as hard and from another seed. In rev-vdW-DF2 its top was over 0.1 eV lower (about 14% of a typical barrier) in 24, and that much higher in 11. Only 10 of the lower ones were converged saddles that lead to the products, and those were at most 0.5 eV lower.", "As a test of the program alone, VASP made r²SCAN+rVV10 single points on the same structures for 1099 steps of smaller fragments without spin. Its barriers differed from our DFT code's by a mean 0.004 eV (0.6% of their mean size), and by at most 0.03."], "outcome": "The top is a saddle that was converged on DFT's forces, with a negative curvature along its mode. DFT relaxations from its two sides gave the structures before and after it. Those could stop at 0.05 eV/Å, so either may be a shelf and no true minimum.", "top_above_the_reactants_eV": {"rev-vdW-DF2": 0.44, "r²SCAN+rVV10": 0.44, "optB88-vdW": 0.45, "RPBE": 0.48, "range": "0.04 eV, 9% of their mean size (0.01 eV without RPBE)"}, "reaction_energy_eV": {"rev-vdW-DF2": -0.83, "r²SCAN+rVV10": -0.93, "optB88-vdW": -0.86, "RPBE": -0.87, "range": "0.10 eV, 11% of their mean size (0.10 eV without RPBE)", "signs": "agree"}, "rates": {"about": "By transition-state theory, at kT/h over the highest in free energy of the top and the two sides, with no tunnelling, diffusion or count of equivalent paths. Where two fragments meet, a constant is per site, and is to be multiplied by both coverages. The adsorbate's atoms vibrate harmonically on a rigid slab, with imaginary modes and those under 50 cm⁻¹ raised to that, which understates the entropy of what is loosely bound.", "°C": [200, 300, 400], "forward": {"rev-vdW-DF2_zero_point_change_to_the_top_eV": -0.08, "rev-vdW-DF2_prefactor_over_the_top_at_300_°C_per_s": "1.0e+13", "log10_rate_constant_per_s": {"rev-vdW-DF2": [9.1, 9.9, 10.4], "r²SCAN+rVV10": [9.2, 9.9, 10.5], "optB88-vdW": [9.0, 9.8, 10.3], "RPBE": [8.7, 9.5, 10.1], "range": [0.5, 0.4, 0.4], "range_without_RPBE": [0.2, 0.1, 0.2]}}, "backward": {"rev-vdW-DF2_zero_point_change_to_the_top_eV": -0.05, "rev-vdW-DF2_prefactor_over_the_top_at_300_°C_per_s": "7.4e+12", "log10_rate_constant_per_s": {"rev-vdW-DF2": [-0.2, 2.1, 3.8], "r²SCAN+rVV10": [-1.2, 1.3, 3.0], "optB88-vdW": [-0.6, 1.8, 3.5], "RPBE": [-1.0, 1.4, 3.2], "range": [1.0, 0.8, 0.8], "range_without_RPBE": [1.0, 0.8, 0.8]}}}, "in_rev-vdW-DF2": {"apart": {"cyclo[CCCCCH(O)CH]*": "O to 2 Mo; C to 2 Mo; C to 3 Mo (×3); C to 1 Mo", "CCHCH(O)CCC*": "C to 3 Mo (×3); O to 2 Mo; C to 1 Mo; C to 4 Mo"}, "along_the_path": {"before": {"eV_against_the_top_on_the_structures_mesh": -0.42, "parting_C6–C7_Å": 1.44, "bonded": "O to 3 Mo; C to 3 Mo (×4); C to 1 Mo"}, "top": {"eV_against_the_top_on_the_structures_mesh": 0.0, "parting_C6–C7_Å": 1.86, "bonded": "O to 3 Mo; C to 3 Mo (×3); C to 4 Mo; C to 1 Mo"}, "after": {"eV_against_the_top_on_the_structures_mesh": -0.8, "parting_C6–C7_Å": 2.85, "bonded": "O to 2 Mo; C to 1 Mo (×2); C to 3 Mo (×4)"}}, "at_the_top": {"bonds_to_the_slab_Å": {"O1–Mo(s)": [2.16, 2.17, 2.18], "C4–Mo(s)": [2.17, 2.24, 2.5], "C5–Mo(s)": [2.19, 2.2, 2.5], "C6–Mo(s)": [2.08, 2.2, 2.34], "C7–Mo(s)": [2.13, 2.15, 2.45, 2.55], "C8–Mo(s)": [2.32]}, "own_bonds_Å": {"O1–C2": 1.57, "C2–H3": 1.1, "C2–C4": 1.52, "C4–C5": 1.44, "C5–C6": 1.42, "C6–C7": 1.86, "C2–C8": 1.51, "C7–C8": 1.45, "C8–H9": 1.1}, "bader_charge_e": -3.0, "bader_charges_e": {"O1": -1.05, "C2": 0.32, "H3": 0.06, "C4": -0.52, "C5": -0.47, "C6": -0.59, "C7": -0.64, "C8": -0.17, "H9": 0.04}, "work_function_eV": {"clean": 4.84, "with_it": 4.56}, "d_band_centre_of_the_bonded_atoms_when_clean_eV": -0.21, "largest_move_of_a_slab_atom_Å": 0.27, "wavenumbers_cm-1": "398i 200 233 297 324 345 385 402 444 457 488 533 545 582 644 748 788 853 937 1050 1102 1153 1172 1219 1266 2968 3011", "structure_Å": "O1 0.00 0.00 1.48; C2 1.04 -0.79 2.35; H3 0.58 -0.84 3.35; C4 1.11 -2.10 1.57; C5 2.32 -2.88 1.54; C6 3.60 -2.27 1.45; C7 3.33 -0.43 1.32; C8 2.29 0.04 2.22; H9 2.54 0.70 3.06; Mo(s) -1.29 1.02 0.06; Mo(s) -0.41 -1.61 0.10; Mo(s) 1.51 1.01 0.27; Mo(s) 0.65 -4.07 0.10; Mo(s) 2.35 -1.57 -0.22; Mo(s) 3.38 -4.17 0.11; Mo(s) 5.14 -1.63 0.21; Mo(s) 4.25 0.96 0.00"}}, "run_times": ["a search for a fragment's poses with the learned potential PET-MAD (73 atoms): 372 s on 16 vCPUs (AMD EPYC).", "a search for a step's saddles with the learned potential PET-MAD (73 atoms): 668 s on 16 vCPUs (AMD EPYC).", "rev-vdW-DF2 search for a saddle and its ends in our DFT code, with the learned potential PET-MAD choosing the steps (73 atoms): 441 s on 16 vCPUs (AMD EPYC).", "rev-vdW-DF2 relaxation of a slab in our DFT code (64 atoms): 29 s on 16 vCPUs (AMD EPYC).", "rev-vdW-DF2 single point on a slab in our DFT code, with a search for lower electronic states, 3 runs (64 to 73 atoms): 19 to 260 s each on 16 vCPUs (AMD EPYC).", "r²SCAN+rVV10 single point on a slab in our DFT code, with a search for lower electronic states, 2 runs (64 to 73 atoms): 123 to 148 s each on 16 vCPUs (AMD EPYC).", "optB88-vdW single point on a slab in our DFT code, with a search for lower electronic states, 2 runs (64 to 73 atoms): 37 to 63 s each on 16 vCPUs (AMD EPYC).", "RPBE single point on a slab in our DFT code, with a search for lower electronic states, 2 runs (64 to 73 atoms): 32 to 50 s each on 16 vCPUs (AMD EPYC).", "searches for saddles and their ends with a learned potential, and not DFT (73 atoms): 17 s on one shared H100.", "rev-vdW-DF2 force constants of an adsorbate by finite differences in our DFT code, 2 runs (73 atoms): 429 to 537 s each on 16 vCPUs (AMD EPYC)."]}